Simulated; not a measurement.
{"formula": "Zr3CN2", "space_group": "P-3m1", "property": "surface energy and work function", "of": {"face": "(1 0 -1 2)", "termination": "Zr3CN2, with Zr3CN2 at 2.32 Å beneath it as cut"}, "method": {"name": "r²SCAN on a slab", "program": "dft", "known_error": "In our r²SCAN tests, work functions were 0.2 eV too low on average and up to 0.7 (37 faces of 16 crystals), and five elements' mean surface energies within 21% of measurement; compounds' are untested."}, "notes": ["The surface stress is rough: in our test on one face of a metal, it went from 0.8 to 1.9 N/m with the mesh and the thickness.", "The cut breaks 37.3 Zr–Zr (3.25 to 3.29 Å), 12.4 Zr–N (2.29 to 2.35 Å) and 6.2 Zr–C (2.31 Å) bonds per nm², for the two new faces together.", "The slab is bare and stoichiometric. A learned potential (PET-OMat) chose its cut and starting positions, from which r²SCAN relaxed it. A reconstruction may have been missed, and no other thickness was tried."], "caution": "The crystal's structure or ground state is in some doubt; see the notes after the results.", "values": {"surface_energy_J_per_m2": 1.64, "work_function_eV": 2.48, "tensile_surface_stress_averaged_over_directions_N_per_m": 3.2, "outer_atoms_move_out_from_slab_middle_A": {"N": -0.01, "Zr": -0.11, "C": 0.04}}, "structure": {"cell": {"a": 3.274, "c": 8.022}, "sites": [["Zr", "1a", 0, 0, 0], ["Zr", "2d", "1/3", "2/3", 0.3354], ["C", "1b", 0, 0, 0.5], ["N", "2d", "1/3", "2/3", 0.8393]], "relaxed_in": "r²SCAN", "starting_structure": "a calculated one, made by putting other elements into a structure from the Materials Project or the Crystallography Open Database and relaxing it with the learned potential PET-OMat", "slab": {"atoms": 30, "thickness_A": 11.6, "surface_cell": {"a": 3.27, "b": 9.82, "gamma": 90.0}}}, "ground_state": {"method": "r²SCAN", "program": "dft", "energy_above_hull_meV_per_atom": 14, "magnetic_order": "none"}, "notes_on_the_results": {"notes": ["The remaining notes are on the crystal's structure and ground state.", "The crystal lies 14 meV per atom above another structure of this formula, one from Alexandria in space group Immm."]}, "run_times": {"this_property": ["The learned potential PET-OMat, first guess at the structure, which DFT may not use (6 atoms): 6 s on 4 vCPUs (Intel Xeon).", "The learned potential PET-OMat, screening and relaxations of candidate slabs, 3 runs (at most 112 atoms): from 21 s (1 face) to 2.0 min (14 faces) on 16 vCPUs, summing to 3.1 min.", "r²SCAN relaxation in a fixed cell (30 atoms, 44 k-points, cell with vacuum, 6 steps): 2.4 min on 4 vCPUs (Intel Xeon Platinum 8488C).", "r²SCAN relaxation in a fixed cell, 5 runs (cell with vacuum): from 9 s (12 atoms, 121 k-points, 5 steps) to 3.0 min (60 atoms, 30 k-points, 7 steps) on 16 vCPUs (AMD EPYC), summing to 6.6 min.", "r²SCAN single point, 5 runs: from 13 s (6 atoms, 2,601 k-points) to 62 s (6 atoms, 2,856 k-points) on 4 vCPUs, summing to 3.6 min.", "r²SCAN single point, 6 runs: from 22 s (12 atoms, 1,530 k-points) to 94 s (60 atoms, 63 k-points, cell with vacuum) on 16 vCPUs (AMD EPYC), summing to 5.4 min.", "Together these used 4.4 vCPU-hours.", "These runs were for 6 cuts of its faces together."]}}